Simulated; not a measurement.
{"formula": "PbNb3S6", "space_group": "P6_3/mcm", "property": "orbital make-up of the electronic states", "method": {"name": "r²SCAN, with Löwdin's projections of the states", "program": "our DFT code", "known_error": "In our tests on 61 crystals, our DFT code and VASP agreed within 0.05 eV on a centre and 1 point on a share nine times in ten, but another choice of orbitals often changes a share by 10 to 60% of itself, and typically moves a centre by 0.1 eV, or by 0.3 for an early metal's d and 0.7 for a metal's p."}, "notes": ["Our DFT code projects the states on free atoms' orbitals, made orthogonal by Löwdin's method, and our own script averages over energy, so counts and shares are approximate.", "A shell's centre is the mean energy of the middle 80% of its filled states, over all its element's atoms, and its marks are the means around their 10% and 90% points. Its count includes its share of the bonds, so a formally empty shell has one too.", "Energies are from the Fermi level, and states are counted down to −17 eV. A shell may have gaps between its marks, so its centre is a mean and needn't be a level. Weight in a distant band can pull a mark far out, and the centre too.", "Densities of states are of both spins, and are converged to about 5%, except beside narrow peaks and in dips. Those at the Fermi level are averaged over about 0.1 eV, so beside a steep edge they take in its tail.", "The rest of the states lies in shells that aren't named, such as most elements' outer s, or in no orbital, as between the atoms. Most metals' empty p shells aren't projected on, so their neighbours' counts and shares take in part of that weight.", "These states are calculated without spin–orbit coupling, which would split Pb 6p."], "structure": {"cell": {"a": 5.842, "c": 14.881}, "sites": [["Pb", "2b", 0, 0, 0], ["Nb", "2a", 0, 0, 0.25], ["Nb", "4c", "1/3", "2/3", 0.25], ["S", "12k", 0.3359, 0, 0.1462]], "relaxed_in": "r²SCAN", "starting_structure": "a calculated one from the Materials Project"}, "values": {"filled_shells": {"Pb 6s": {"electrons_per_atom": 1.9, "centre_eV": -7.8, "lower_mark_eV": -10.2, "upper_mark_eV": -2.7}, "Pb 6p": {"electrons_per_atom": 1.4, "centre_eV": null, "lower_mark_eV": null, "upper_mark_eV": -1.4}, "Nb 4d": {"electrons_per_atom": 4.1, "centre_eV": null, "lower_mark_eV": null, "upper_mark_eV": -0.3}, "S 3p": {"electrons_per_atom": 4.5, "centre_eV": -3.6, "lower_mark_eV": -5.5, "upper_mark_eV": -1.9}}, "states_at_the_fermi_level_per_eV_per_atom": 0.3, "mean_states_per_eV_per_atom_in_ranges_from_the_fermi_level": {"−1.5 to 0 eV": 0.38, "−0.3 to 0 eV": 0.41, "0 to 0.3 eV": 0.22, "0 to 1.5 eV": 0.088}, "shares_at_the_fermi_level_percent": {"Nb 4d": 78, "S 3p": 15, "Pb 6p": 3, "the rest": 4}, "states_at_the_fermi_level_per_eV_per_atom_of_its_element": {"Pb 6s": 0.003, "Pb 6p": 0.091, "Nb 4d": 0.77, "S 3p": 0.077}}, "ground_state": {"method": "r²SCAN", "program": "our DFT code", "energy_above_hull_meV_per_atom": 0, "magnetic_order": "none"}, "notes_on_the_results": {"notes": ["Part of Pb 6p lies far down, among the s bands, which pull its lower mark down to −13.4 eV, and can pull its centre too, which comes out at −5.10 eV, so neither is given as a value.", "Part of Nb 4d lies far down, among the s bands, which pull its lower mark down to −9.0 eV, and can pull its centre too, which comes out at −2.97 eV, so neither is given as a value.", "Within 1.5 eV of the Fermi level the density of states, per eV and atom and averaged over about 0.1 eV, is highest (1.03) at −0.50 eV. It stays above half of that from −0.68 to −0.28 eV. Unaveraged, it is under 0.002, as in a gap or a very light band, from about +0.73 to +1.13 eV."]}, "run_times": {"this_property": ["Our DFT code, r²SCAN single point with density of states (20 atoms, 147 k-points, 845-point k-mesh for the density of states): 22 s on 16 vCPUs (AMD EPYC)."]}}